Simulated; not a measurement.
{"series": "Ions by the loss of NiPr2 from MCl(NiPr2), in the gas", "what_changes": "the central atom, M", "about": "These values are gathered from the members' own records, and the series may have further members that aren't given here. A pair of members is compared in the methods that have both. The methods disagree on it if two put it in opposite orders, each by more than any stated margin, and it's otherwise too close to tell if one is within that margin. Signs are counted likewise. A percentage is null where the mean size is within the margin. Agreement between methods doesn't show that they're right.", "quantities": [{"quantity": "the threshold at 0 K of dissociative attachment, with the electron on what is lost, in eV", "methods_and_checks": ["A threshold is the least energy that an electron has to bring for the parts at rest, with no barrier or resonance calculated, and a negative one means that the step gives out energy. Single points in PySCF, in a triple-zeta basis with diffuse functions (quadruple zeta for CCSD(T)), on ωB97X-D3(BJ) structures, with a shared spin–orbit shift and, unless the value is vertical, zero-point energy. A member may never have been made. Each ion has the lowest form that any start reached. Other isomers weren't searched for, and may lie lower. Thresholds of attachment aren't checked against measurements."], "members": [{"member": "e⁻ + MgCl(NiPr2) → MgCl + NiPr2⁻", "ωB97M-V": 2.39, "PBE0-D3(BJ)": 2.26, "r²SCAN-D4": 2.16, "B2GP-PLYP-D3(BJ)": 2.34}, {"member": "e⁻ + ZnCl(NiPr2) → ZnCl + NiPr2⁻", "ωB97M-V": 2.29, "PBE0-D3(BJ)": 2.24, "r²SCAN-D4": 2.19, "B2GP-PLYP-D3(BJ)": 2.33}, {"member": "e⁻ + AlCl(NiPr2) → AlCl + NiPr2⁻", "ωB97M-V": 0.91, "PBE0-D3(BJ)": 1.24, "r²SCAN-D4": 1.29, "B2GP-PLYP-D3(BJ)": 1.17, "CCSD(T)": 1.04}, {"member": "e⁻ + SeCl(NiPr2) → SeCl + NiPr2⁻", "ωB97M-V": 1.55, "PBE0-D3(BJ)": 1.65, "r²SCAN-D4": 1.52, "B2GP-PLYP-D3(BJ)": 1.64, "CCSD(T)": 1.57}, {"member": "e⁻ + TeCl(NiPr2) → TeCl + NiPr2⁻", "ωB97M-V": 1.22, "PBE0-D3(BJ)": 1.32, "r²SCAN-D4": 1.15, "B2GP-PLYP-D3(BJ)": 1.32, "CCSD(T)": 1.23}], "agreement": {"margin": 0.05, "all methods": {"on_each_member's_sign": {"agree": 5, "disagree": 0}, "on_each_pair's_order": {"agree": 8, "disagree": 1, "too_close_to_tell": 1}}, "PBE0-D3(BJ) against ωB97M-V": {"on_each_member's_sign": {"agree": 5, "disagree": 0}, "on_each_pair's_order": {"agree": 9, "disagree": 0, "too_close_to_tell": 1}, "mean_difference": 0.07, "mean_absolute_difference_as_percent_of_the_mean_size": 8.5, "mean_absolute_difference_in_changes_between_members_as_percent_of_their_mean_size": 26.6}, "r²SCAN-D4 against ωB97M-V": {"on_each_member's_sign": {"agree": 5, "disagree": 0}, "on_each_pair's_order": {"agree": 8, "disagree": 1, "too_close_to_tell": 1}, "mean_difference": -0.01, "mean_absolute_difference_as_percent_of_the_mean_size": 9.7, "mean_absolute_difference_in_changes_between_members_as_percent_of_their_mean_size": 32.0}, "B2GP-PLYP-D3(BJ) against ωB97M-V": {"on_each_member's_sign": {"agree": 5, "disagree": 0}, "on_each_pair's_order": {"agree": 9, "disagree": 0, "too_close_to_tell": 1}, "mean_difference": 0.088, "mean_absolute_difference_as_percent_of_the_mean_size": 6.5, "mean_absolute_difference_in_changes_between_members_as_percent_of_their_mean_size": 16.9}, "CCSD(T) against ωB97M-V": {"on_each_member's_sign": {"agree": 3, "disagree": 0}, "on_each_pair's_order": {"agree": 3, "disagree": 0}, "mean_difference": 0.0533, "mean_absolute_difference_as_percent_of_the_mean_size": 4.3, "mean_absolute_difference_in_changes_between_members_as_percent_of_their_mean_size": 18.8}}}, {"quantity": "the threshold at 0 K of dissociative ionisation, in eV", "methods_and_checks": ["A threshold is the least energy that an electron has to bring for the parts at rest, with no barrier or resonance calculated, and a negative one means that the step gives out energy. Single points in PySCF, in a triple-zeta basis with diffuse functions (quadruple zeta for CCSD(T)), on ωB97X-D3(BJ) structures, with a shared spin–orbit shift and, unless the value is vertical, zero-point energy. A member may never have been made. Each ion has the lowest form that any start reached. Other isomers weren't searched for, and may lie lower. The check that follows covers only the members that are marked as within it. On 16 measured thresholds of dissociative ionisation (of halomethanes, three hydrides and three carbonyls), ωB97M-V is off by a mean of 0.25 eV (2.1%), which passes the limit of 3% that was set beforehand, as do its trends."], "members": [{"member": "e⁻ + MgCl(NiPr2) → MgCl⁺ + NiPr2 + 2 e⁻", "ωB97M-V": 10.75, "PBE0-D3(BJ)": 10.72, "r²SCAN-D4": 10.6, "B2GP-PLYP-D3(BJ)": 10.84}, {"member": "e⁻ + ZnCl(NiPr2) → ZnCl⁺ + NiPr2 + 2 e⁻", "ωB97M-V": 11.9, "PBE0-D3(BJ)": 11.85, "r²SCAN-D4": 11.97, "B2GP-PLYP-D3(BJ)": 11.99}, {"member": "e⁻ + AlCl(NiPr2) → AlCl⁺ + NiPr2 + 2 e⁻", "ωB97M-V": 10.93, "PBE0-D3(BJ)": 11.0, "r²SCAN-D4": 10.92, "B2GP-PLYP-D3(BJ)": 11.04, "CCSD(T)": 11.11}, {"member": "e⁻ + SeCl(NiPr2) → SeCl⁺ + NiPr2 + 2 e⁻", "ωB97M-V": 11.62, "PBE0-D3(BJ)": 11.56, "r²SCAN-D4": 11.42, "B2GP-PLYP-D3(BJ)": 11.65, "CCSD(T)": 11.72}, {"member": "e⁻ + TeCl(NiPr2) → TeCl⁺ + NiPr2 + 2 e⁻", "ωB97M-V": 10.84, "PBE0-D3(BJ)": 10.78, "r²SCAN-D4": 10.59, "B2GP-PLYP-D3(BJ)": 10.87, "CCSD(T)": 10.9}], "agreement": {"margin": 0.05, "all methods": {"on_each_member's_sign": {"agree": 5, "disagree": 0}, "on_each_pair's_order": {"agree": 9, "disagree": 0, "too_close_to_tell": 1}}, "PBE0-D3(BJ) against ωB97M-V": {"on_each_member's_sign": {"agree": 5, "disagree": 0}, "on_each_pair's_order": {"agree": 10, "disagree": 0}, "mean_difference": -0.026, "mean_absolute_difference_as_percent_of_the_mean_size": 0.5, "mean_absolute_difference_in_changes_between_members_as_percent_of_their_mean_size": 9.4}, "r²SCAN-D4 against ωB97M-V": {"on_each_member's_sign": {"agree": 5, "disagree": 0}, "on_each_pair's_order": {"agree": 9, "disagree": 0, "too_close_to_tell": 1}, "mean_difference": -0.108, "mean_absolute_difference_as_percent_of_the_mean_size": 1.2, "mean_absolute_difference_in_changes_between_members_as_percent_of_their_mean_size": 26.9}, "B2GP-PLYP-D3(BJ) against ωB97M-V": {"on_each_member's_sign": {"agree": 5, "disagree": 0}, "on_each_pair's_order": {"agree": 9, "disagree": 0, "too_close_to_tell": 1}, "mean_difference": 0.07, "mean_absolute_difference_as_percent_of_the_mean_size": 0.6, "mean_absolute_difference_in_changes_between_members_as_percent_of_their_mean_size": 7.1}, "CCSD(T) against ωB97M-V": {"on_each_member's_sign": {"agree": 3, "disagree": 0}, "on_each_pair's_order": {"agree": 3, "disagree": 0}, "mean_difference": 0.113, "mean_absolute_difference_as_percent_of_the_mean_size": 1.0, "mean_absolute_difference_in_changes_between_members_as_percent_of_their_mean_size": 15.4}}}, {"quantity": "the threshold at 0 K of dissociative attachment, with the electron on what remains, in eV", "methods_and_checks": ["A threshold is the least energy that an electron has to bring for the parts at rest, with no barrier or resonance calculated, and a negative one means that the step gives out energy. Single points in PySCF, in a triple-zeta basis with diffuse functions (quadruple zeta for CCSD(T)), on ωB97X-D3(BJ) structures, with a shared spin–orbit shift and, unless the value is vertical, zero-point energy. A member may never have been made. Each ion has the lowest form that any start reached. Other isomers weren't searched for, and may lie lower. Thresholds of attachment aren't checked against measurements."], "members": [{"member": "e⁻ + MgCl(NiPr2) → MgCl⁻ + NiPr2", "ωB97M-V": 1.51, "PBE0-D3(BJ)": 1.38, "r²SCAN-D4": 1.43, "B2GP-PLYP-D3(BJ)": 1.6}, {"member": "e⁻ + ZnCl(NiPr2) → ZnCl⁻ + NiPr2", "ωB97M-V": 0.87, "PBE0-D3(BJ)": 0.82, "r²SCAN-D4": 0.79, "B2GP-PLYP-D3(BJ)": 0.97}, {"member": "e⁻ + AlCl(NiPr2) → AlCl⁻ + NiPr2", "ωB97M-V": 1.63, "PBE0-D3(BJ)": 1.6, "r²SCAN-D4": 1.63, "B2GP-PLYP-D3(BJ)": 1.81, "CCSD(T)": 1.72}, {"member": "e⁻ + SeCl(NiPr2) → SeCl⁻ + NiPr2", "ωB97M-V": -0.1, "PBE0-D3(BJ)": -0.05, "r²SCAN-D4": -0.16, "B2GP-PLYP-D3(BJ)": 0.0, "CCSD(T)": -0.05}, {"member": "e⁻ + TeCl(NiPr2) → TeCl⁻ + NiPr2", "ωB97M-V": -0.35, "PBE0-D3(BJ)": -0.31, "r²SCAN-D4": -0.43, "B2GP-PLYP-D3(BJ)": -0.21, "CCSD(T)": -0.28}], "agreement": {"margin": 0.05, "all methods": {"on_each_member's_sign": {"agree": 4, "disagree": 0, "too_close_to_tell": 1}, "on_each_pair's_order": {"agree": 10, "disagree": 0}}, "PBE0-D3(BJ) against ωB97M-V": {"on_each_member's_sign": {"agree": 4, "disagree": 0, "too_close_to_tell": 1}, "on_each_pair's_order": {"agree": 10, "disagree": 0}, "mean_difference": -0.024, "mean_absolute_difference_as_percent_of_the_mean_size": 6.7, "mean_absolute_difference_in_changes_between_members_as_percent_of_their_mean_size": 8.1}, "r²SCAN-D4 against ωB97M-V": {"on_each_member's_sign": {"agree": 5, "disagree": 0}, "on_each_pair's_order": {"agree": 10, "disagree": 0}, "mean_difference": -0.06, "mean_absolute_difference_as_percent_of_the_mean_size": 6.7, "mean_absolute_difference_in_changes_between_members_as_percent_of_their_mean_size": 3.2}, "B2GP-PLYP-D3(BJ) against ωB97M-V": {"on_each_member's_sign": {"agree": 4, "disagree": 0, "too_close_to_tell": 1}, "on_each_pair's_order": {"agree": 10, "disagree": 0}, "mean_difference": 0.122, "mean_absolute_difference_as_percent_of_the_mean_size": 13.7, "mean_absolute_difference_in_changes_between_members_as_percent_of_their_mean_size": 3.9}, "CCSD(T) against ωB97M-V": {"on_each_member's_sign": {"agree": 2, "disagree": 0, "too_close_to_tell": 1}, "on_each_pair's_order": {"agree": 3, "disagree": 0}, "mean_difference": 0.07, "mean_absolute_difference_as_percent_of_the_mean_size": 10.1, "mean_absolute_difference_in_changes_between_members_as_percent_of_their_mean_size": 2.0}}}]}